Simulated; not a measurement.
{"formula": "Ca2Bi2Se5", "space_group": "P-3m1", "property": "band gap under pressure", "method": {"name": "r²SCAN+rVV10, from cells of slightly less and more volume with the shape and atoms relaxed, at 0 K", "program": "dft", "known_error": "In our tests of r²SCAN on nine mostly stiff crystals without moments, the gap's dE/d ln V was on average 1.0 eV from the measured one and its dE/dP 7 meV per GPa, though a soft crystal's error per GPa can be many times that."}, "notes": ["Its molecules, chains or layers are only weakly bound to one another, so the modulus, and any slope per GPa, is rough.", "The remaining notes are on the crystal's structure and ground state.", "The ground state's two gaps alone don't show whether spin–orbit coupling has inverted the bands.", "Without spin–orbit coupling, the gap in r²SCAN+rVV10 of a compound of Pb, Bi or Po can be far wider than the real one, as it is in PbTe and Bi₂Te₃.", "With spin–orbit coupling a gap in r²SCAN+rVV10 is usually too narrow, unless the bands are inverted, so it needn't be nearer the real one than the gap without."], "caution": "Some of these results are doubtful; see the notes after them.", "values": {"gap_slope_with_pressure_meV_per_GPa": null, "gap_slope_with_log_volume_eV": null, "least_direct_gap_slope_with_log_volume_eV": null, "hydrostatic_bulk_modulus_GPa": 36.5}, "structure": {"cell": {"a": 4.163, "c": 16.638}, "sites": [["Ca", "2d", "1/3", "2/3", 0.1027], ["Bi", "2c", 0, 0, 0.3227], ["Se", "1a", 0, 0, 0], ["Se", "2d", "1/3", "2/3", 0.4147], ["Se", "2d", "1/3", "2/3", 0.7955]], "relaxed_in": "r²SCAN+rVV10", "starting_structure": "a calculated one, made by putting other elements into a structure from the Materials Project or the Crystallography Open Database and relaxing it with the learned potential PET-OMat"}, "ground_state": {"method": "r²SCAN+rVV10", "program": "dft", "energy_above_hull_meV_per_atom": 15, "band_gap_eV": 1.2, "band_gap_with_spin_orbit_eV": 0.51, "magnetic_order": "none"}, "notes_on_the_results": {"notes": ["With 2% less and more volume (steps of 0.02 in ln V), and the shape and atoms relaxed, the pressure changes by +0.82 and −0.64 GPa, which is a bulk modulus of 36.5 GPa. Each 1% of volume changes a by 0.21% and c by 0.59%.", "The r²SCAN+rVV10 gap changes by −74 meV when squeezed and by +87 meV when stretched. Those make no single slope. The squeezed side alone gives a dE/d ln V of 3.70 eV and the stretched side 4.35, and neither counts as a result.", "The least direct gap changes by −74 meV when squeezed and by +87 meV when stretched. Those make no single slope. The squeezed side alone gives a dE/d ln V of 3.70 eV and the stretched side 4.35, and neither counts as a result.", "Spin–orbit coupling more than halves the gap in r²SCAN+rVV10, so these values, which leave it out, may be far off."]}, "run_times": {"this_property": ["r²SCAN+rVV10 relaxation in a fixed cell, 7 runs (9 atoms, 225 k-points): from 9 s (3 steps) to 16 s (4 steps) on 16 vCPUs (AMD EPYC), summing to 94 s.", "r²SCAN+rVV10 single point with band energies, 3 runs (9 atoms, bands at 26 k-points): from 11 s (36 k-points) to 12 s (72 k-points) on 4 vCPUs (AMD EPYC), summing to 34 s.", "Together these used 27 vCPU-minutes."]}}